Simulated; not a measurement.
{"formula": "C15H10ClFO", "space_group": "P-1", "property": "Bader charges", "method": {"name": "r²SCAN+rVV10, with Bader's analysis of the density", "program": "our DFT code", "known_error": "In our tests on over 100 crystals, our DFT code's and VASP's mean charges of an element differed by 0.01 e in the median, and by about 0.3 e at most, in perchlorates, where our DFT code's match a calculation with all the electrons."}, "notes": ["Sites are numbered by element in the order of the structure's list, and are given only where an element's atoms differ by 0.05 e or more.", "A Bader charge is not an oxidation state: in a salt it's usually smaller, and in an alloy it also counts how the atoms share the space.", "Our own script averages the atoms' charges, and gives any maximum of the density on a bond between two like atoms of a non-metal or metalloid to those atoms.", "The remaining notes are on the crystal's structure and ground state.", "In a crystal of molecules, the gap in r²SCAN+rVV10 was typically 35 to 45% narrower than by G₀W₀ in our tests."], "structure": {"cell": {"a": 5.838, "b": 7.377, "c": 13.299, "alpha": 82.2, "beta": 85.01, "gamma": 82.29}, "sites": [["C", "2i", 0.0092, 0.0245, 0.1652], ["C", "2i", 0.0697, 0.0961, 0.6603], ["C", "2i", 0.132, 0.0647, 0.7606], ["C", "2i", 0.1327, 0.958, 0.3667], ["C", "2i", 0.1966, 0.5771, 0.7291], ["C", "2i", 0.2152, 0.0816, 0.1899], ["C", "2i", 0.2385, 0.4888, 0.8259], ["C", "2i", 0.2734, 0.046, 0.2915], ["C", "2i", 0.3324, 0.2388, 0.0177], ["C", "2i", 0.3572, 0.582, 0.2281], ["C", "2i", 0.3792, 0.5801, 0.6556], ["C", "2i", 0.371, 0.1726, 0.1151], ["C", "2i", 0.3971, 0.4981, 0.3256], ["C", "2i", 0.4624, 0.4085, 0.8481], ["C", "2i", 0.4809, 0.6853, 0.0495], ["H", "2i", 0.0419, 0.9491, 0.9123], ["H", "2i", 0.0261, 0.6428, 0.71], ["H", "2i", 0.0966, 0.4859, 0.8842], ["H", "2i", 0.1805, 0.9302, 0.4445], ["H", "2i", 0.1666, 0.2362, 0.9873], ["H", "2i", 0.1853, 0.6451, 0.2095], ["H", "2i", 0.2884, 0.1123, 0.7797], ["H", "2i", 0.2608, 0.4949, 0.3864], ["H", "2i", 0.4316, 0.0893, 0.3119], ["H", "2i", 0.4618, 0.8108, 0.8595], ["O", "2i", 0.2802, 0.7016, 0.0241], ["Cl", "2i", 0.2487, 0.2065, 0.5677], ["F", "2i", 0.3363, 0.6618, 0.5609]], "relaxed_in": "r²SCAN+rVV10", "starting_structure": "a measured one from the Crystallography Open Database"}, "values": {"mean_charges_e": {"C": 0.09, "H": 0.09, "O": -1.19, "Cl": -0.24, "F": -0.69}, "charges_of_unlike_sites_e": {"C1": -0.02, "C2": 0.02, "C3": 0.0, "C4": 0.02, "C5": 0.01, "C6": 0.0, "C7": -0.03, "C8": -0.04, "C9": -0.05, "C10": -0.02, "C11": 0.46, "C12": -0.05, "C13": 0.01, "C14": -0.03, "C15": 0.99}, "mean_basin_volumes_Å3": {"C": 10.3, "H": 6.0, "O": 17.7, "Cl": 30.5, "F": 16.5}}, "ground_state": {"method": "r²SCAN+rVV10", "program": "our DFT code", "energy_above_hull_meV_per_atom": 231, "magnetic_order": "none"}, "run_times": {"this_property": ["Our DFT code, r²SCAN+rVV10 single point with Bader charges (56 atoms, 80 k-points): 33 s on 16 vCPUs (AMD EPYC)."]}}